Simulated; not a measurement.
{"formula": "La3ScAl8", "space_group": "P3m1", "property": "orbital make-up of the electronic states", "method": {"name": "r²SCAN, with Löwdin's projections of the states", "program": "our DFT code", "known_error": "In our tests on 61 crystals, our DFT code and VASP agreed within 0.05 eV on a centre and 1 point on a share nine times in ten, but another choice of orbitals often changes a share by 10 to 60% of itself, and typically moves a centre by 0.1 eV, or by 0.3 for an early metal's d and 0.7 for a metal's p."}, "notes": ["Our DFT code projects the states on free atoms' orbitals, made orthogonal by Löwdin's method, and our own script averages over energy, so counts and shares are approximate.", "A shell's centre is the mean energy of the middle 80% of its filled states, over all its element's atoms, and its marks are the means around their 10% and 90% points. Its count includes its share of the bonds, so a formally empty shell has one too.", "Energies are from the Fermi level, and states are counted down to −12 eV, or −17 for La 5d, Sc 3d and Al 3p. A shell may have gaps between its marks, so its centre is a mean and needn't be a level. Weight in a distant band can pull a mark far out, and the centre too.", "Densities of states are of both spins, and are converged to about 5%, except beside narrow peaks and in dips. Those at the Fermi level are averaged over about 0.1 eV, so beside a steep edge they take in its tail.", "The rest of the states lies in shells that aren't named, such as most elements' outer s, or in no orbital, as between the atoms. Most metals' empty p shells aren't projected on, so their neighbours' counts and shares take in part of that weight.", "The d shells of La and Sc are wide enough to take in part of the neighbours' states, so their weight in the filled states and at the Fermi level can be too high.", "The f shell of La is empty in the free atom, so its count is mixed in from other states, and its weight in the filled states and at the Fermi level depends much on the projection."], "caution": "The crystal's structure or ground state is in some doubt; see the notes after the results.", "values": {"filled_shells": {"La 5d": {"electrons_per_atom": 2.5, "centre_eV": -2.03, "lower_mark_eV": -5.6, "upper_mark_eV": -0.3}, "La 4f": {"electrons_per_atom": 0.2, "centre_eV": -1.29, "lower_mark_eV": -3.8, "upper_mark_eV": -0.2}, "Sc 3d": {"electrons_per_atom": 1.8, "centre_eV": -1.25, "lower_mark_eV": -4.4, "upper_mark_eV": -0.1}, "Al 3p": {"electrons_per_atom": 2.1, "centre_eV": -2.88, "lower_mark_eV": -6.9, "upper_mark_eV": -0.6}}, "states_at_the_fermi_level_per_eV_per_atom": 0.64, "mean_states_per_eV_per_atom_in_ranges_from_the_fermi_level": {"−1.5 to 0 eV": 0.6, "−0.3 to 0 eV": 0.69, "0 to 0.3 eV": 0.5, "0 to 1.5 eV": 0.61}, "shares_at_the_fermi_level_percent": {"Al 3p": 35, "La 5d": 34, "Sc 3d": 17, "La 4f": 4, "the rest": 11}, "states_at_the_fermi_level_per_eV_per_atom_of_its_element": {"La 5d": 0.86, "La 4f": 0.1, "Sc 3d": 1.3, "Al 3p": 0.33}}, "structure": {"cell": {"a": 5.647, "c": 9.316}, "sites": [["La", "1a", 0, 0, 0], ["La", "1a", 0, 0, 0.3608], ["La", "1b", "1/3", "2/3", 0.4978], ["Sc", "1b", "1/3", "2/3", 0.8638], ["Al", "1c", "2/3", "1/3", 0.4378], ["Al", "1c", "2/3", "1/3", 0.9304], ["Al", "3d", 0.4959, 0.5041, 0.1746], ["Al", "3d", 0.8364, 0.1636, 0.6901]], "relaxed_in": "r²SCAN", "starting_structure": "a calculated one from the Alexandria database"}, "ground_state": {"method": "r²SCAN", "program": "our DFT code", "energy_above_hull_meV_per_atom": 52, "magnetic_order": "none"}, "notes_on_the_results": {"notes": ["Within 1.5 eV of the Fermi level the density of states, per eV and atom and averaged over about 0.1 eV, is highest (0.97) at +1.20 eV. Within 1.5 eV of the Fermi level it is lowest (0.33) at +0.45 eV.", "The remaining notes are on the crystal's structure and ground state.", "Another structure of this formula, one from the Materials Project in space group R3m, lies 14 meV per atom below the crystal."]}, "run_times": {"this_property": ["Our DFT code, r²SCAN single point with density of states (12 atoms, 196 k-points, 1,372-point k-mesh for the density of states): 62 s on 16 vCPUs (Intel Xeon)."]}}